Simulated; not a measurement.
{"formula": "CoAl2Se4", "space_group": "R-3m", "property": "relaxed structure and formation energy", "method": {"name": "r²SCAN+rVV10", "program": "our DFT code", "known_error": "On layered crystals in our tests, it missed measured formation enthalpies by 0.08 eV per atom and volumes by 1.9% on average. Its competing phases and elements may have used any of our builds. Put on one zero, their energies agreed within 0.13 meV per atom in nine of ten, but about one magnetic run in fifty ended in another state."}, "notes": ["A learned potential took the relaxation's first steps, and DFT finished it. No distortion of lower symmetry was looked for, except any that an order of spins or orbitals brings, so the crystal may be unstable against one.", "The hull is built from a list of measured and predicted phases of these elements, in the same method. Most of those were relaxed by a learned potential and then loosely by DFT, which in a few left the potential's cell as it was.", "In our tests the cohesive energies of 22 transition metals missed by 0.4 eV per atom on average, and a compound carries its elements' errors in proportion.", "A label such as Se1 counts that element's sites, in the structure's order.", "The formation energy is relative to ferromagnetic fcc Co (lower in r²SCAN+rVV10 than its usual form), fcc Al and trigonal Se.", "Our list of phases has no other structure of this formula, so none was compared.", "Its gap is called direct or indirect in the zone of the magnetic cell, which is 4 times as large as the crystal's primitive cell and folds its bands.", "Without a U, the gap in r²SCAN+rVV10 of a compound with moments on an open d shell can be several times too narrow.", "r²SCAN+rVV10 can choose the wrong magnetic order, or give one to a crystal that really has none.", "r²SCAN puts the magnetic metals Cr, Fe and Co too low in energy beside many of their compounds, so this crystal's energy above the hull may be too high."], "caution": "Some of these results are doubtful; see the notes after them.", "values": {"formation_energy_eV_per_atom": -0.756, "energy_above_hull_meV_per_atom": 42, "cohesive_energy_eV_per_atom": 4.08, "band_gap_eV": 0.6, "gap_is_direct": true, "least_direct_gap_eV": 0.6, "density_g_per_cm3": 4.45, "volume_Å3_per_atom": 22.84, "magnetic_order": "antiferromagnetic", "kind_of_order_is_decided_in_this_method": false, "net_moment_μB_per_formula_unit": 0.0, "dimensions_of_bonding": 2, "is_polar": false, "nearest_neighbours_Å": {"Al–Se": 2.31, "Co–Se": 2.56}, "neighbours": {"Co": "6 Se at 2.56 Å [CoSe₆ octahedron, angles 84 to 96°]", "Al": "4 Se (1 at 2.31 and 3 at 2.45 Å) [AlSe₄ tetrahedron, angles 102 to 116°]", "Se1": "3 Al at 2.45 Å", "Se2": "1 Al at 2.31 Å and 3 Co at 2.56 Å"}, "shortest_distances_of_other_pairs_Å": {"Co–Co": 3.8, "Al–Al": 3.8}, "lowest_mixture_of_other_formulas": [{"formula": "Al2Se3", "space_group": "Pnma", "share_of_atoms": 0.714, "formation_energy_eV_per_atom": -0.996, "structure_is_by_analogy": true}, {"formula": "Co3Se4", "space_group": "Fd-3m", "share_of_atoms": 0.25, "formation_energy_eV_per_atom": -0.346, "structure_is_from": "the Materials Project"}, {"formula": "Co", "share_of_atoms": 0.036}], "energy_above_that_mixture_meV_per_atom": 42}, "structure": {"cell": {"a": 3.796, "c": 38.435}, "sites": [["Co", "3a", 0, 0, 0], ["Al", "6c", 0, 0, 0.2388], ["Se", "6c", 0, 0, 0.1229], ["Se", "6c", 0, 0, 0.2989]], "relaxed_in": "r²SCAN+rVV10", "before_relaxation": {"source": "a calculated one from the Alexandria database", "space_group": "R-3m", "cell": {"a": 3.772, "c": 40.561}, "sites": [["Co", "3a", 0, 0, 0], ["Al", "6c", 0, 0, 0.2457], ["Se", "6c", 0, 0, 0.1159], ["Se", "6c", 0, 0, 0.3045]]}}, "repeats": [{"of": "relaxation and ground state", "report": ["VASP relaxed CoAl₂Se₄ again in r²SCAN+rVV10, from our DFT code's structure but with its own starting spins, with VASP's own PAW files and energies of the elements. Our DFT code's values are in brackets.", "It has space group R-3m, with a = 3.745 Å (3.796 Å), c = 38.109 Å (38.435 Å), and no atom shifted by more than 0.102 Å within the cell.", "Formation energy: −0.741 eV per atom (−0.756).", "Volume: 22.05 Å³ per atom (22.84).", "Gap: 0.00 eV (0.60).", "Net moment: 0.00 μB per formula unit (0.00).", "Largest site moment: 1.13 μB (2.42).", "Magnetism: undecided, since the lowest states are too close to rank with confidence. One has a net moment of 1.0 μB per formula unit, and the results here are for another, which is antiferromagnetic, with no net moment. Spins are parallel out to 11.24 Å, and opposed in all of the Co–Co pairs at 12.89 Å and in none at 12.97 Å. The spins form alternating (001) layers, 12.7 Å apart. The moments within atomic spheres, whose radii are about 0.4 of each atom's shortest bond and so grow with it, are Co ±1.13, Se2 ±0.07 μB.", "This is the lowest state found from ten collinear starts. On the structure relaxed from parallel spins, rougher runs with fewer k-points give the states these energies in meV per Co, by the share of Co–Co pairs that are opposed: parallel, 0; this order (none at 3.75 Å, none at 6.49 Å and all at 12.88 Å), +0.6; 2/3 at 3.75 Å, 1/3 at 6.49 Å and 1/3 at 12.88 Å (2.3 μB on Co), +59; 1/3 at 3.75 Å, 2/3 at 6.49 Å and 1/6 at 12.88 Å, +61. With each relaxed and with the full k-points, this state lies 6.1 meV per Co below parallel spins. The list leaves out further states, from +126 up.", "The Co ions lie on a symmetry axis with their d level partly filled, and no run started from a Jahn–Teller distortion that alternates from ion to ion. So r²SCAN+rVV10 could have missed a gap that needs such a distortion, or an order of the orbitals or charges."], "run_times": {"this_calculation": ["The learned potential PET-OMat, finite-difference Hessian to precondition DFT's relaxation, 9 runs: from 8 s (28 atoms) to 11 s (14 atoms) on 4 vCPUs, summing to 87 s."]}}], "notes_on_the_results": {"notes": ["Through its 6 Se, Co shares edges with 6 Co, and corners with 6 Al. Through its 4 Se, Al shares corners with 3 Co and 6 Al (Al–Se–Al 102°).", "The strongest bonds, judged by their lengths, form layers, and the shortest contact between those is Se–Se at 4.01 Å.", "The Al₂Se₃ in the mixture lies 5 meV per atom below a measured form, which is in space group Cc (COD 2310488).", "The magnetic order is undecided, since the states that were compared may fill their orbitals differently.", "In its magnetic order, a distortion strains the crystal by up to 0.5% and shifts atoms by up to 0.02 Å, which is averaged out in the structure that is given. Before that averaging, Co has 6 Se (4 at 2.55 and 2 at 2.58 Å)."]}, "run_times": {"relaxation_and_ground_state": ["The learned potential PET-OMat, first guess at the structure, which DFT may not use (7 atoms): 8 s on 4 vCPUs (AMD EPYC).", "Our DFT code, r²SCAN+rVV10 single point, 9 runs (7 atoms): from 8 s (289 k-points, light settings) to 20 s (400 k-points, spin-polarised, light settings) on 4 vCPUs (AMD EPYC), summing to 2.1 min.", "Our DFT code, r²SCAN+rVV10 single point, 16 runs (spin-polarised, light settings): from 6 s (14 atoms, 196 k-points) to 89 s (28 atoms, 400 k-points) on 16 vCPUs (AMD EPYC), summing to 6.7 min.", "Our DFT code, r²SCAN+rVV10 relaxation, 13 runs (spin-polarised): from 13 s (7 atoms, 121 k-points, 8 steps) to 61 s (28 atoms, 36 k-points, 6 steps) on 16 vCPUs (AMD EPYC), summing to 4.9 min.", "Our DFT code, r²SCAN+rVV10 single point, 4 runs (7 atoms, spin-polarised): from 21 s (100 k-points) to 49 s (338 k-points, light settings) on 4 vCPUs (AMD EPYC), summing to 2.4 min.", "Our DFT code, r²SCAN+rVV10 single point (7 atoms, 512 k-points, spin-polarised, light settings): 15 s on 16 vCPUs (AMD EPYC).", "Our DFT code, r²SCAN+rVV10 relaxation (7 atoms, 256 k-points, spin-polarised, 7 steps): 62 s on 16 vCPUs (AMD EPYC).", "Our DFT code, r²SCAN+rVV10 single point with band energies, 2 runs (28 atoms, 75 k-points, spin-polarised): 56 s (bands at 12 k-points) and 85 s (bands at 77 k-points) on 16 vCPUs (AMD EPYC).", "Together these used 4.4 vCPU-hours."]}}